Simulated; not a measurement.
{"formula": "HfO2", "space_group": "Pca2_1", "property": "point defect", "of": {"defect": "interstitial Ag"}, "method": {"name": "DD-RSH-CAM supercell at one k-point, with the atoms relaxed from where r²SCAN left them after a search in PBEsol, and corrected for its size, with r²SCAN's changes of energy in a larger supercell of 192 atoms", "program": "VASP 6.6.1, with our DFT code for the band gap and the permittivities, and pydefect 0.10.1 for the correction", "known_error": "This sort of defect wasn't checked systematically, but donors' levels deeper than 0.1 eV were 0.4 eV from measured ones on average, and anion vacancies' 0.2 eV; those tests had no larger supercell and no relaxation in the hybrid. This method failed a later check on impurities of many sorts, though it would have passed without the cases in Ge. It missed 6 of 24 measured levels, and we allowed at most a fifth. With each missed one put at a band edge, it was off by 19% of the gap on average, and a guess of mid-gap by 28%. That leaves out 82 more, which it hadn't settled or hadn't been run for. Of the 17 in hosts other than Ge it missed 3, and was off by 14%, against that guess's 25%."}, "notes": ["Charges from +3 to −3 were calculated, in a supercell of 96 atoms whose images lie 10.5 Å apart. There, at one mean-value k-point, away from Γ, VASP relaxed 33 defect structures with PBEsol, and then, with r²SCAN, the best at each charge that the defect held. A relaxation stops, often at its first step in the second functional, once it is predicted to gain under 4 meV more in the first or 8 meV in the second, and that gain is counted. One that runs out of steps may have up to 50 meV left. The size correction (after Kumagai and Oba) uses a static permittivity of 19 to 24 by axis.", "The study in r²SCAN has these doubts. A charge more negative than −1 would be unusual for this defect, and isn't counted. Its last electrons may be trapped on the host's atoms beside it. Whether a charge more negative than −1 is stable isn't known, since that turns on an energy that this method can't give. The hybrid started only from its structures, so a level beside a charge of −2 isn't settled here either.", "Where Ag has a partly filled d or f shell, its levels are less sure, since its starting structures and spins are r²SCAN's, and a hybrid too can misplace such a shell.", "The remaining notes are on the crystal's structure and ground state.", "The gap in r²SCAN is typically 20 to 30% too narrow, by our tests."], "caution": "Some of these results are doubtful; see the notes after them.", "structure": {"cell": {"a": 5.247, "b": 5.031, "c": 5.06}, "sites": [["Hf", "4a", 0.0325, 0.233, 0], ["O", "4a", 0.133, 0.43, 0.3602], ["O", "4a", 0.2321, 0.9611, 0.7499]], "relaxed_in": "r²SCAN", "starting_structure": "a calculated one from the Materials Project"}, "values": {"host_band_gap_eV": 7.19, "stable_charges": [3, 2, 1, -1], "further_charges_may_be_stable": true, "transition_levels": [{"charges": "+3/+2", "above_valence_band_eV": 1.2, "below_conduction_band_eV": 5.99}, {"charges": "+2/+1", "above_valence_band_eV": 1.87, "below_conduction_band_eV": 5.31}, {"charges": "+1/-1", "above_valence_band_eV": 5.2, "below_conduction_band_eV": 1.98}]}, "ground_state": {"method": "r²SCAN", "program": "our DFT code", "energy_above_hull_meV_per_atom": 20, "magnetic_order": "none"}, "notes_on_the_results": {"notes": ["VASP then relaxed the perfect cell and seven of the defect's structures in DD-RSH-CAM, on the same lattice. The perfect cell's atoms moved by up to 0.05 Å, which gained 0.15 eV, and the defect's structures were given the same moves beforehand. The valence-band top is the perfect cell's highest level, moved by r²SCAN's step from its k-point to the true top. The gap of 7.19 eV is DD-RSH-CAM's by our DFT code on r²SCAN's structure, plus the 0.07 eV by which relaxing widened it at the cell's k-point. These values leave out spin–orbit coupling, which narrows the ground state's gap by 0.05 eV. DD-RSH-CAM's share of exact exchange falls from 100% at short range to 21% at long range, which is the inverse of the crystal's electronic permittivity, and is half way between at 0.3 Å. Where a band edge is made of d levels whose shell isn't full, DD-RSH-CAM's gap can be far too wide: by 1 to 3 eV in the monoxides from MnO to NiO (Liu et al., 2020, J. Phys.: Condens. Matter 32, 015502). In our tests it is 0.7 eV too wide in TiO₂, whose shell is empty, and in LiCoO₂, whose cobalt has no moment, it is 6.5 eV where HSE06 gives 4.2.", "With r²SCAN, VASP also relaxed the states that are stable or nearly so in a larger supercell, of 192 atoms whose images lie 14.3 Å apart, and corrected them likewise. That changed their energies by +0.09 eV at +3, +0.01 eV at +2, −0.03 eV at +1, −0.07 eV at 0, −0.14 eV at −1, −0.15 eV at −2 and −0.17 eV at −3. DD-RSH-CAM wasn't run in that cell, and its energies at those charges are given the same changes.", "As the Fermi level rises through the gap, the defect's charge seems to go from +3 to +2, then +1, then −1, then −2, then −3. (+3/+2) lies 1.20 eV above the valence-band top and 5.99 eV below the conduction-band bottom. (+2/+1) lies 1.87 eV above the valence-band top and 5.31 eV below the conduction-band bottom. (+1/−1) lies 5.20 eV above the valence-band top and 1.98 eV below the conduction-band bottom. It takes more than one electron at once (negative U), and there the charge 0 lies 0.33 eV higher. (−1/−2) isn't settled, and came out 6.10 eV above the valence-band top and 1.09 eV below the conduction-band bottom. (−2/−3) isn't settled, and came out 6.12 eV above the valence-band top and 1.06 eV below the conduction-band bottom.", "Counting from the valence-band top, the study from r²SCAN's energies, in HSE06's gap of 6.1 eV, has (+3/+2) at 0.87 eV; (+2/+1) at 1.38 eV; (+1/−1) at 4.33 eV; (−1/−2) at 5.25 eV; (−2/−3) at 5.37 eV. That puts (+3/+2) 5.22 eV, (+2/+1) 4.71 eV, (+1/−1) 1.76 eV, (−1/−2) 0.83 eV and (−2/−3) 0.72 eV below HSE06's conduction-band bottom. Not all of that study's levels are settled.", "At a charge of +1, it has 6 O at 2.13 to 2.42 Å and 1 Hf at 2.56 Å. At a charge of +2, with one unpaired electron and 52% of the atoms' spin on one Ag and one O, it has 6 O at 2.01 to 2.43 Å. At a charge of −1, it has 5 O at 2.27 to 2.64 Å and 3 Hf at 2.49 to 2.56 Å, and one O atom has moved 1.4 Å away from it. At a charge of +3, it has 5 O at 1.93 to 2.33 Å. At a charge of −2, with one unpaired electron and 31% of the atoms' spin on one Hf, it has 5 O at 2.36 to 2.78 Å and 4 Hf at 2.53 to 2.84 Å, and one O atom has moved 1.3 Å away from it.", "The defect's own relaxation in DD-RSH-CAM gained 0.21 eV at +3, 0.11 eV at +2, 0.06 eV at +1, 0.07 eV at 0, 0.11 eV at −1, 0.11 eV at −2 and 0.13 eV at −3.", "The following capture's numbers are only for information, and aren't settled, since one of its two states isn't counted as stable. At a charge of −1 the defect can capture a hole from the valence-band top, which frees 4.87 eV. The atoms then move, by 3.5 amu^½ Å in mass-weighted distance, and give 1.05 eV to phonons, so the emission peaks at 3.82 eV. Of that relaxation, 0.32 eV is the correction for the cell's size, mostly for the ions' polarisation beyond it. The motion and its forces are only those within the cell. By the forces that set off that motion, the phonons' mean energy is 59 meV, and so the Huang–Rhys factor is 18. That makes the band 0.59 eV wide at half its height in the cold, and 0.65 eV at 300 K. The two states' parabolas cross 3.5 eV up, which is the classical barrier to capture without light. Any error in DD-RSH-CAM's gap passes into these energies. This capture is at the level (0/−1), 4.87 eV above the valence-band top and 2.32 eV below the conduction-band bottom. That isn't among the levels above, since the state at a charge of 0 misses being stable by 0.33 eV where it comes nearest. In that state, with one unpaired electron and 61% of the atoms' spin on one Ag and two Hf, it has 6 O at 2.22 to 2.64 Å and 3 Hf at 2.51 to 2.60 Å, and one O atom has moved 1.2 Å away from it.", "No charge more positive than +3 was calculated, though it may reach one, so a level may be missing. Each charge's spin was chosen in PBEsol, at a k-point that splits degenerate levels, so a higher one may be the true one. Only its likeliest places were calculated, so a lower one may have been missed. Only the nearest neighbours are listed, so longer bonds may be left out.", "The remaining notes are on the crystal's structure and ground state.", "The crystal lies 20 meV per atom above another structure of this formula, a measured one (COD 1528988) in space group P2_1/c."]}, "run_times": {"this_property": ["Our DFT code, r²SCAN DFPT permittivity and Born charges with their ground state (12 atoms, 96 k-points, further k-points of its own for the field's response): 10 s on 16 vCPUs (AMD EPYC).", "Our DFT code, RPA@r²SCAN dielectric matrix at one q-point with its ground state (12 atoms, 4 k-points, 1,199 empty bands, 150 eV screening cutoff): 20 s on 16 vCPUs (AMD EPYC).", "Our DFT code, DD-RSH-CAM single point (12 atoms, 36 k-points): 30 s on 16 vCPUs (AMD EPYC).", "Our DFT code, DD-RSH-CAM's screened stand-in single point with band energies (12 atoms, 36 k-points, bands at 10 k-points): 87 s on 16 vCPUs (AMD EPYC).", "Our DFT code, r²SCAN single point (12 atoms, 96 k-points): 13 s on 4 vCPUs (AMD EPYC).", "Our DFT code, HSE06 single point with band energies (12 atoms, 36 k-points, bands at 10 k-points): 60 s on 16 vCPUs (AMD EPYC).", "Our DFT code, r²SCAN single point with band energies (12 atoms, 128 k-points, bands at 4 k-points): 17 s on 4 vCPUs (AMD EPYC).", "Our DFT code, r²SCAN DFPT Γ-point phonons, permittivity and Born charges with their ground state (12 atoms, 96 k-points, further k-points of its own for the field's response): 32 s on 16 vCPUs (AMD EPYC).", "pydefect, finite-size charge corrections, 49 runs: 2 to 4 s each on 4 vCPUs (AMD EPYC), summing to 2.4 min.", "Its runs, timed or not, include those on the perfect crystal, and the semilocal search for the defect's structures."]}}